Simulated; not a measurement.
{"formula": "K6FeF12", "space_group": "R-3", "property": "relaxed structure and formation energy", "method": {"name": "r²SCAN+U (U = 2.5 eV on Fe)", "program": "dft", "known_error": "On oxides and halides with a U in our tests, it missed measured formation enthalpies by 0.03 eV per atom and volumes by 1% on average. Its competing phases and elements may have used any of our builds. Put on one zero, their energies agreed within 0.13 meV per atom in nine of ten, but about one magnetic run in fifty ended in another state."}, "notes": ["A learned potential took the relaxation's first steps, and DFT finished it. No distortion of lower symmetry was looked for, except any that an order of spins or orbitals brings, so the crystal may be unstable against one.", "The hull is built from a list of measured and predicted phases of these elements, in the same method. Most of those were relaxed by a learned potential and then loosely by DFT, which in a few left the potential's cell as it was.", "The energies of the metals with a U, and of O₂, F₂ and Cl₂, each have a shift that is fitted to measured formation enthalpies.", "In our tests on fluorides of Cr and Co, the method favoured the metal's higher valence by about 0.2 eV per metal atom, which bears on the energy above the hull.", "A label such as F1 counts that element's sites, in the structure's order.", "The formation energy is relative to bcc K, Fe's fitted energy and F₂'s fitted energy.", "Our list of phases has no other structure of this formula, so none was compared.", "In our tests on five chlorides and bromides, the gap in r²SCAN with a U was up to 1.5 eV too narrow. We have tested no fluoride, whose gap may be several eV too narrow.", "r²SCAN+U can choose the wrong magnetic order, or give one to a crystal that really has none."], "caution": "Some of these results are doubtful; see the notes after them.", "structure": {"cell": {"a": 10.874, "c": 10.202}, "sites": [["K", "18f", 0.0569, 0.4841, 0.327], ["Fe", "3a", 0, 0, 0], ["F", "18f", 0.0355, 0.1648, 0.8944], ["F", "18f", 0.0682, 0.4935, 0.059]], "relaxed_in": "r²SCAN+U (U = 2.5 eV on Fe)", "before_relaxation": {"source": "a calculated one from the Alexandria database", "space_group": "R-3", "cell": {"a": 11.027, "c": 10.432}, "sites": [["K", "18f", 0.0587, 0.486, 0.3295], ["Fe", "3a", 0, 0, 0], ["F", "18f", 0.0363, 0.1647, 0.8957], ["F", "18f", 0.0685, 0.4948, 0.0601]]}}, "values": {"formation_energy_eV_per_atom": -2.484, "energy_above_hull_meV_per_atom": 45, "band_gap_eV": 0.66, "gap_is_direct": true, "least_direct_gap_eV": 0.66, "density_g_per_cm3": 2.47, "volume_Å3_per_atom": 18.33, "magnetic_order": "ferrimagnetic", "kind_of_order_is_decided_in_this_method": false, "net_moment_μB_per_formula_unit": 2.0, "dimensions_of_bonding": 3, "is_polar": false, "nearest_neighbours_Å": {"Fe–F": 1.96, "F–F": 1.97, "K–F": 2.61}, "neighbours": {"K": "7 F at 2.61 to 2.74 Å", "Fe": "6 F at 1.96 Å [FeF₆ octahedron]", "F1": "1 Fe at 1.96 Å and 3 K (2 at 2.61 and 1 at 2.73 Å)", "F2": "1 F at 1.97 Å and 4 K at 2.63 to 2.74 Å"}, "shortest_distances_of_other_pairs_Å": {"K–Fe": 3.71, "K–K": 3.71}, "lowest_mixture_of_other_formulas": [{"formula": "K2FeF6", "space_group": "Cmc2_1", "share_of_atoms": 0.474, "formation_energy_eV_per_atom": -2.659, "structure_is_by_analogy": true}, {"formula": "KF2", "space_group": "I4/mmm", "share_of_atoms": 0.316, "formation_energy_eV_per_atom": -2.062, "structure_is_from": "our own calculations"}, {"formula": "KF", "space_group": "Fm-3m", "share_of_atoms": 0.21, "formation_energy_eV_per_atom": -2.939, "structure_is_from": "the Materials Project"}], "energy_above_that_mixture_meV_per_atom": 45}, "notes_on_the_results": {"notes": ["The relaxed crystal is itself among the listed phases, one from Alexandria.", "The magnetic order is undecided, since the lowest states are too close to rank with confidence.", "Occupations of the d shells' natural orbitals, out of 1 for each spin, with U = 2.5 eV on Fe: Fe, majority 0.99 × 5 and minority 0.20 × 2, 0.08 × 2, 0.07.", "The band gap is direct, at the zone-boundary point k = (0, 1, 0.5). Both edges of the gap belong to the majority spin. The valence bands are as high at the zone-boundary point k = (0.5, 0.5, 0), to within 0.01 eV. Here k is in the reciprocal axes of the conventional cell."]}, "run_times": {"relaxation_and_ground_state": ["The learned potential PET-OMat, first guess at the structure, which DFT may not use (19 atoms): 9 s on 4 vCPUs (AMD EPYC).", "r²SCAN+U single point, 8 runs (spin-polarised): from 6 s (19 atoms, 54 k-points) to 52 s (76 atoms, 16 k-points, light settings) on 16 vCPUs (Intel Xeon), summing to 2.9 min.", "r²SCAN+U single point, 3 runs (19 atoms, 54 k-points): from 8 s (light settings) to 29 s (spin-polarised) on 4 vCPUs (Intel Xeon), summing to 51 s.", "r²SCAN+U relaxation (19 atoms, 54 k-points, spin-polarised, 6 steps): 13 s on 16 vCPUs (Intel Xeon).", "r²SCAN+U single point, 30 runs (spin-polarised): from 11 s (19 atoms, 16 k-points, light settings) to 3.9 min (38 atoms, 32 k-points, light settings) on 4 vCPUs (Intel Xeon), summing to 34 min.", "r²SCAN+U single point, 3 runs (spin-polarised, light settings): from 13 s (19 atoms, 4×4×4 k-mesh) to 52 s (38 atoms, 32 k-points) on 16 vCPUs (Intel Xeon), summing to 83 s.", "r²SCAN+U relaxation (19 atoms, 4×4×4 k-mesh, spin-polarised, 2 steps): 39 s on 4 vCPUs (Intel Xeon).", "r²SCAN+U single point with band energies, 2 runs (19 atoms, 128 k-points, spin-polarised): 61 s (bands at 33 k-points) and 98 s (bands at 79 k-points) on 4 vCPUs (Intel Xeon).", "Together these used 3.8 vCPU-hours."]}}